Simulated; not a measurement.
{"formula": "Ag3ZnIn", "space_group": "P-1", "property": "orbital make-up of the electronic states", "method": {"name": "r²SCAN, with Löwdin's projections of the states", "program": "our DFT code", "known_error": "In our tests on 61 crystals, our DFT code and VASP agreed within 0.05 eV on a centre and 1 point on a share nine times in ten, but another choice of orbitals often changes a share by 10 to 60% of itself, and typically moves a centre by 0.1 eV, or by 0.3 for an early metal's d and 0.7 for a metal's p."}, "notes": ["Our DFT code projects the states on free atoms' orbitals, made orthogonal by Löwdin's method, and our own script averages over energy, so counts and shares are approximate.", "A shell's centre is the mean energy of the middle 80% of its filled states, over all its element's atoms, and its marks are the means around their 10% and 90% points. Its count includes its share of the bonds, so a formally empty shell has one too.", "In our tests against measurement (in arXiv:1505.05245 and arXiv:2007.11150), r²SCAN put the d states of Zn and Cd 1.6 to 3.2 eV too high.", "Energies are from the Fermi level, and states are counted down to −12 eV, or −17 for Zn 3d, In 5s and In 5p. A shell may have gaps between its marks, so its centre is a mean and needn't be a level. Weight in a distant band can pull a mark far out, and the centre too.", "Densities of states are of both spins, and are converged to about 5%, except beside narrow peaks and in dips. Those at the Fermi level are averaged over about 0.1 eV, so beside a steep edge they take in its tail.", "These states are calculated without spin–orbit coupling, which would split In 5p."], "caution": "Some of these results are doubtful; see the notes after them.", "structure": {"cell": {"a": 5.163, "b": 5.186, "c": 7.441, "alpha": 76.32, "beta": 75.67, "gamma": 68.33}, "sites": [["Ag", "2i", 0.029, 0.2679, 0.3981], ["Ag", "2i", 0.2851, 0.2819, 0.0086], ["Ag", "2i", 0.4617, 0.2213, 0.6175], ["Zn", "2i", 0.4054, 0.7064, 0.7536], ["In", "2i", 0.1065, 0.7967, 0.1842]], "relaxed_in": "r²SCAN", "starting_structure": "a calculated one from the Alexandria database"}, "values": {"filled_shells": {"Ag 4d": {"electrons_per_atom": 9.8, "centre_eV": -5.26, "lower_mark_eV": -6.4, "upper_mark_eV": -4.1}, "Zn 3d": {"electrons_per_atom": 10.0, "centre_eV": -7.87, "lower_mark_eV": -8.0, "upper_mark_eV": -7.2}, "In 5s": {"electrons_per_atom": 1.4, "centre_eV": -6.0, "lower_mark_eV": -8.8, "upper_mark_eV": -1.4}, "In 5p": {"electrons_per_atom": 2.8, "centre_eV": -3.43, "lower_mark_eV": -7.1, "upper_mark_eV": -0.7}}, "states_at_the_fermi_level_per_eV_per_atom": 0.23, "mean_states_per_eV_per_atom_in_ranges_from_the_fermi_level": {"−1.5 to 0 eV": 0.27, "−0.3 to 0 eV": 0.23, "0 to 0.3 eV": 0.22, "0 to 1.5 eV": 0.26}, "shares_at_the_fermi_level_percent": {"In 5p": 32, "Ag 4d": 10, "In 5s": 8, "the rest": 49}, "states_at_the_fermi_level_per_eV_per_atom_of_its_element": {"Ag 4d": 0.036, "Zn 3d": 0.004, "In 5s": 0.095, "In 5p": 0.37}}, "ground_state": {"method": "r²SCAN", "program": "our DFT code", "energy_above_hull_meV_per_atom": 36, "magnetic_order": "none"}, "notes_on_the_results": {"notes": ["Within 1.5 eV of the Fermi level the density of states, per eV and atom and averaged over about 0.1 eV, is highest (0.31) at +1.15 eV. Within 1.5 eV of the Fermi level it is lowest (0.22) at +0.40 eV.", "The rest of the states lies in shells that aren't named, such as most elements' outer s, or in no orbital, as between the atoms. At the Fermi level it is so large that the named shells are a poor description. Most metals' empty p shells aren't projected on, so their neighbours' counts and shares take in part of that weight."]}, "run_times": {"this_property": ["Our DFT code, r²SCAN single point with density of states (10 atoms, 320 k-points, 1,764-point k-mesh for the density of states): 75 s on 16 vCPUs (AMD EPYC)."]}}